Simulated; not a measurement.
{"title": "SiH₄(g) → SiH₃* + H*, at an adatom and the nearest rest atom (bare Ga and bare N) on GaN(000-1)-2×2 with Ga adatoms", "sort": "dissociative adsorption", "process": "epitaxy on GaN from the vapour, or its doping, pretreatment or contamination", "equation": "SiH₄(g) → SiH₃* + H*", "surface": "GaN(000-1)-2×2 with Ga adatoms: the face that ends in N, with one adatom over a hollow and one rest atom in each 2×2 unit. It is clean. The site is an adatom and the nearest rest atom (Ga and N), which are bare. In the equation, * marks a group on the surface.", "molecules": ["silane"], "series": [{"series": "dissociative adsorption, as the face changes (reaction: SiH₄(g) → SiH₃* + H*; crystal: GaN; cover of the other sites: none)", "what_changes": "the face", "here": "(000-1)-2×2 with metal adatoms, at an adatom and the nearest rest atom (bare Ga and bare N)"}, {"series": "dissociative adsorption, as the reaction changes (crystal: GaN; face: (000-1)-2×2 with metal adatoms; cover of the other sites: none; at an adatom and the nearest rest atom (bare Ga and bare N))", "what_changes": "the reaction", "here": "SiH₄(g) → SiH₃* + H*"}, {"series": "dissociative adsorption, as the crystal changes (reaction: SiH₄(g) → SiH₃* + H*; face: (000-1)-2×2 with metal adatoms; cover of the other sites: none; site: an adatom and the nearest rest atom)", "what_changes": "the crystal", "here": "GaN, at an adatom and the nearest rest atom (bare Ga and bare N)"}], "method": {"slab": "The slab has 8 atomic layers, and was built at the bulk's r²SCAN+rVV10 lattice constants. Its lowest two layers are held, as is the underside's ending of H on three dangling bonds in four and NH₃ on the fourth. The top's reconstruction and cover were chosen, and weren't tested against others. For this record DFT relaxed all but the 45 held atoms of the slab's 120 (Ga₅₁N₅₁H₁₈), in a periodic cell of 11.01 by 11.01 Å at 120° (1.05 nm²) that is 27.5 Å high.", "dft": "Plane-wave PAW DFT in our DFT code, with a cutoff of 510 eV (around which the plane waves fade out), a 2×2 mesh of k-points shifted from Γ by 0.5 and 0.5 of a step, Gaussian smearing of 0.02 eV and a dipole correction. Each gas is one molecule in a box, at the same cutoff. Structures were converged on r²SCAN+rVV10's own forces, to 0.03 eV/Å unless a doubt says otherwise, by our optimiser, in which a learned potential only chooses the next point. Each energy is then a single point with a search for lower electronic states, magnetic ones included. The values in HSE06-D3(BJ), rev-vdW-DF2 and RPBE are such single points on r²SCAN+rVV10's structures, and not those methods' own minima or saddles. RPBE has no dispersion term, so can put a state that dispersion binds, as it does a large adsorbed molecule, far too high.", "search": "Paths were searched with the potential PET-MAD (PET-MAD-S 1.6, learned from r²SCAN without spin), with D3(BJ) added. From 2 choices of reacting atoms it relaxed 112 poses with the bonds half made, tried to climb from 18 of them to saddles, and drove the bonds from 10 other starts, and found 12 paths, repeats included. The choices were of these sorts: SiH₃ goes to the Ga adatom and H to the N rest atom; SiH₃ goes to the N rest atom and H to the Ga adatom. 2 of the lowest paths were then tried in DFT. The record gives one that runs downhill from the gas if there is one, and otherwise the lowest, preferring those without side reactions. Each saddle has a negative curvature in DFT, and was followed down on both sides. A lower path, or another reaction altogether, may exist. Any barrier between the gas and the path's start wasn't searched for in DFT.", "zero_point_terms": "They are harmonic, from the vibrations of 13 atoms at and around the reacting bonds, with all the others held. Each is for r²SCAN+rVV10's own states, and needn't suit a method whose value is between others.", "warnings": "The optimiser's points go through the program's interface for dynamics, which can warn of a trajectory's energy whenever the search jumps to an unrelated structure. A real change of electronic state at a given structure shows against its single point, and is then listed as a doubt."}, "known_errors": ["This sort of step missed our check against measurements. Against 3 measured activation energies of hydrides' and HCl's sticking on Si(001) and Ge(001), with zero-point terms added and the lowest of our mechanisms for each, r²SCAN+rVV10 was off by 0.33 eV on average (98% of their mean size), and too low in each. On the same structures the error was 0.26 eV (77%) in HSE06-D3(BJ), 0.21 eV (62%) in rev-vdW-DF2, 0.19 eV (57%) in RPBE. An apparent activation energy of sticking is only a rough measure of the saddle's energy from the gas.", "In 94 random steps of this kind, a second search with two to four times the tries found a path more than 0.1 eV lower, or one with no barrier, in 6, where barriers averaged 1.0 eV. Six slower ones hadn't ended, and neither search can find a mechanism that wasn't among its routes.", "On our structures, mostly of non-metals, VASP's single points repeated 133 of r²SCAN+rVV10's barriers to 0.008 eV on average (1% of their mean size), and 159 reaction energies to 0.012 eV (1%). A finer k-mesh moved such values by under 0.01 eV on average (under 1%), and by 0.17 eV at most.", "Energies are electronic ones, extrapolated to no smearing, with no zero-point, thermal or entropy terms and no spin–orbit coupling. They hold for this slab and coverage, and the slab's size wasn't varied for this case."], "doubts": ["Some of these results are doubtful; see the notes after them."], "reacting_bonds": {"site_and_mechanism": "SiH₃ goes to the Ga adatom and H to the N rest atom", "bonds_to_form": ["Si121–Ga119", "H122–N4"], "bonds_to_break": ["Si121–H122"]}, "outcome": "One saddle was found on the path.", "values": [{"quantity": "barrier", "definition": "The energy of the saddle less that of the path's start.", "eV": {"r²SCAN+rVV10": 0.19, "HSE06-D3(BJ)": 0.11, "rev-vdW-DF2": 0.16, "RPBE": 0.23}, "agreement": "The slab's 3 methods with dispersion span 0.08 eV, or 42% of r²SCAN+rVV10's value.", "zero_point_term_to_add_eV": {"r²SCAN+rVV10": -0.09}}, {"quantity": "saddle's energy from the gas", "definition": "The energy of the saddle less that of the reactants apart. It's negative where the saddle lies below the gas's level.", "eV": {"r²SCAN+rVV10": -0.25, "HSE06-D3(BJ)": -0.45, "rev-vdW-DF2": -0.15, "RPBE": 0.28}, "agreement": "The slab's 3 methods with dispersion agree on the sign, and span 0.30 eV, or 120% of r²SCAN+rVV10's value. RPBE, without dispersion, has the opposite sign to r²SCAN+rVV10.", "zero_point_term_to_add_eV": {"r²SCAN+rVV10": -0.05}}, {"quantity": "reverse barrier", "definition": "The energy of the saddle less that of the path's end.", "eV": {"r²SCAN+rVV10": 2.77, "HSE06-D3(BJ)": 2.86, "rev-vdW-DF2": 2.65, "RPBE": 2.89}, "agreement": "The slab's 3 methods with dispersion span 0.21 eV, or 8% of r²SCAN+rVV10's value.", "zero_point_term_to_add_eV": {"r²SCAN+rVV10": -0.19}}, {"quantity": "largest rise", "definition": "Each method's own largest rise from one state to a later one, between the reactants and the products, among the states that it calculated. In r²SCAN+rVV10 it's from the path's start to the saddle.", "eV": {"r²SCAN+rVV10": 0.19, "HSE06-D3(BJ)": 0.11, "rev-vdW-DF2": 0.16, "RPBE": 0.28}, "agreement": "The slab's 3 methods with dispersion span 0.08 eV, or 42% of r²SCAN+rVV10's value.", "zero_point_term_to_add_eV": {"r²SCAN+rVV10": -0.09}}, {"quantity": "adsorption energy", "definition": "The energy of the path's start less that of the reactants apart. It's negative where the gas binds, before it reacts. Only places near the reacting sites were searched.", "eV": {"r²SCAN+rVV10": -0.45, "HSE06-D3(BJ)": -0.57, "rev-vdW-DF2": -0.31, "RPBE": 0.05}, "agreement": "The slab's 3 methods with dispersion agree on the sign, and span 0.26 eV, or 58% of r²SCAN+rVV10's value. RPBE, without dispersion, has the opposite sign to r²SCAN+rVV10.", "zero_point_term_to_add_eV": {"r²SCAN+rVV10": 0.04}}, {"quantity": "reaction energy", "definition": "The energy of the path's end less that of the reactants apart. It's negative where the step releases energy. The product is the minimum in which this path ends, and may not be the lowest.", "eV": {"r²SCAN+rVV10": -3.03, "HSE06-D3(BJ)": -3.31, "rev-vdW-DF2": -2.81, "RPBE": -2.61}, "agreement": "The slab's 3 methods with dispersion agree on the sign, and span 0.50 eV, or 17% of r²SCAN+rVV10's value. RPBE, without dispersion, has the same sign as r²SCAN+rVV10.", "zero_point_term_to_add_eV": {"r²SCAN+rVV10": 0.14}}, {"quantity": "reaction energy to the lowest product found", "definition": "The same equation's energy, to the lowest product of a separate search over sites and conformers, which a learned potential proposed and DFT relaxed. No path to that product was calculated. This case's series take this value. Its route or site, before it relaxed: SiH₃ goes to the N rest atom and H to the Ga adatom. In it N4 is bonded to Si121, Ga16, Ga13 and Ga18; Ga119 is bonded to H122, N10, N8 and N5; Si121 is bonded to H125, H124, H123 and N4; H122 is bonded to Ga119. It's the lower of the two in r²SCAN+rVV10, but in RPBE the product of the plain reaction energy lies lower.", "eV": {"r²SCAN+rVV10": -3.28, "HSE06-D3(BJ)": -3.58, "rev-vdW-DF2": -2.97, "RPBE": -2.32}, "agreement": "The slab's 3 methods with dispersion agree on the sign, and span 0.61 eV, or 19% of r²SCAN+rVV10's value. RPBE, without dispersion, has the same sign as r²SCAN+rVV10."}], "rate_constants": {"about": "log₁₀ of rates in s⁻¹ over one saddle at one site, by harmonic transition-state theory. Each takes its method's energies, and r²SCAN+rVV10's quantum vibrations of the atoms that the zero-point terms cover, with those under 50 cm⁻¹ raised to that. The spread is that of the methods with dispersion. It isn't the whole error, since tunnelling, other paths, anharmonic motion and the other atoms' entropy are left out. None is given where a barrier is too low for the theory, or from a molecule that the method binds by under 3kT. They haven't been checked against measurements, and aren't rates of growth or etching.", "tables": [{"of": "From the gas over the saddle. It's for a free site and an ideal gas at 1 Torr, and holds while adsorbed molecules mostly desorb again. None is given where they would mostly fill the site.", "rates": [{"celsius": 700, "log10_per_second": {"r²SCAN+rVV10": 4.5, "HSE06-D3(BJ)": null, "rev-vdW-DF2": 4.0, "RPBE": 1.7}}, {"celsius": 900, "log10_per_second": {"r²SCAN+rVV10": 4.3, "HSE06-D3(BJ)": null, "rev-vdW-DF2": 3.9, "RPBE": 2.0}}, {"celsius": 1100, "log10_per_second": {"r²SCAN+rVV10": 4.3, "HSE06-D3(BJ)": null, "rev-vdW-DF2": 3.9, "RPBE": 2.3}}]}, {"of": "From the path's start over the saddle. The molecule can desorb instead, so this doesn't rank gases by how readily they react.", "rates": [{"celsius": 700, "log10_per_second": {"r²SCAN+rVV10": 11.6, "HSE06-D3(BJ)": null, "rev-vdW-DF2": 11.7, "RPBE": null}}, {"celsius": 900, "log10_per_second": {"r²SCAN+rVV10": 11.7, "HSE06-D3(BJ)": null, "rev-vdW-DF2": null, "RPBE": null}}, {"celsius": 1100, "log10_per_second": {"r²SCAN+rVV10": 11.8, "HSE06-D3(BJ)": null, "rev-vdW-DF2": null, "RPBE": null}}]}, {"of": "Backwards from the path's end over the saddle.", "rates": [{"celsius": 700, "log10_per_second": {"r²SCAN+rVV10": -1.3, "HSE06-D3(BJ)": -1.7, "rev-vdW-DF2": -0.6, "RPBE": -1.9}, "spread_in_decades": 1.1}, {"celsius": 900, "log10_per_second": {"r²SCAN+rVV10": 1.1, "HSE06-D3(BJ)": 0.7, "rev-vdW-DF2": 1.6, "RPBE": 0.6}, "spread_in_decades": 0.9}, {"celsius": 1100, "log10_per_second": {"r²SCAN+rVV10": 2.7, "HSE06-D3(BJ)": 2.4, "rev-vdW-DF2": 3.2, "RPBE": 2.3}, "spread_in_decades": 0.8}]}]}, "states": {"about": "All of these are r²SCAN+rVV10's, unless a key names another method. An atom's number is its place in the cell, and a bonded neighbour is any atom within about 1.3 times the sum of the covalent radii, which at a saddle can be a mere contact. Energies count from the surface before the step, with any arriving gas far away. An imaginary wavenumber is from DFT's curvature along a direction that the optimiser's model gave, so its size is a lower limit. Stiff vibrations are the harmonic ones above 1300 cm⁻¹, of the atoms around the reacting bonds alone. A slab's gap and edges are those of the whole thin slab at its k-points, surface states and underside included, so they aren't the material's own. Those points omit Γ, so they can overstate even the slab's gap, and serve only to compare states. Where a molecule has no bound empty level, its LUMO is a state of its box. The dipole is the whole cell's, and is positive where its positive end is on top.", "in_order": [{"state": "the surface before the step", "is": "a minimum", "bonded_neighbours_Å": {"N4": "Ga16 1.85, Ga13 1.85, Ga18 1.85", "Ga119": "N5 1.95, N8 1.95, N10 1.95"}, "bader_charges_e": {"N4": -1.61, "Ga119": 1.39}, "gap_eV": {"r²SCAN+rVV10": 1.23, "HSE06-D3(BJ)": 1.93}, "band_edges_from_the_vacuum_eV": {"r²SCAN+rVV10": {"highest_filled": -5.01, "lowest_empty": -3.78}, "HSE06-D3(BJ)": {"highest_filled": -5.23, "lowest_empty": -3.3}}, "dipole_e_Å": -0.21}, {"state": "the arriving gas", "is": "a molecule of SiH₄", "lengths_Å": {"Si121–H122": 1.48}, "stiff_vibrations_per_cm": [2237, 2242, 2243, 2244], "bonded_neighbours_Å": {"Si121": "H124 1.48, H123 1.48, H122 1.48, H125 1.48", "H122": "Si121 1.48"}, "bader_charges_e": {"Si121": 2.77, "H122": -0.69}, "homo_lumo_gap_eV": {"r²SCAN+rVV10": 8.81, "HSE06-D3(BJ)": 9.0}}, {"state": "the path's start", "is": "a minimum", "energy_eV": -0.45, "lengths_Å": {"Si121–Ga119": 2.98, "H122–N4": 2.55, "Si121–H122": 1.48}, "stiff_vibrations_per_cm": [1871, 2192, 2238, 2272], "bonded_neighbours_Å": {"N4": "Ga16 1.85, Ga13 1.85, Ga18 1.86", "Ga119": "H125 1.89, N10 1.95, N5 1.95, N8 1.96, Si121 2.98", "Si121": "H124 1.48, H122 1.48, H123 1.48, H125 1.55, Ga119 2.98", "H122": "Si121 1.48"}, "bader_charges_e": {"N4": -1.61, "Ga119": 1.51, "Si121": 2.72, "H122": -0.64, "sum over the atoms from the gas": 0.08}, "gap_eV": {"r²SCAN+rVV10": 1.22, "HSE06-D3(BJ)": 1.91}, "dipole_e_Å": 0.12, "other_bonds_since_the_reactants": "Ga119–H125 formed"}, {"state": "the saddle", "is": "a saddle", "energy_eV": -0.25, "lengths_Å": {"Si121–Ga119": 2.86, "H122–N4": 1.58, "Si121–H122": 1.67}, "angles_deg": {"H122–Si121–Ga119": 80, "Si121–H122–N4": 171}, "imaginary_wavenumber_per_cm": 752, "stiff_vibrations_per_cm": [1590, 2163, 2183], "bonded_neighbours_Å": {"N4": "Ga13 1.87, Ga16 1.87, Ga18 1.88", "Ga119": "H125 1.76, N5 1.98, N8 1.98, N10 1.98, Si121 2.86", "Si121": "H124 1.49, H123 1.49, H125 1.62, H122 1.67, Ga119 2.86", "H122": "Si121 1.67"}, "bader_charges_e": {"N4": -1.57, "Ga119": 1.54, "Si121": 2.15, "H122": -0.15, "sum over the atoms from the gas": 0.01}, "gap_eV": {"r²SCAN+rVV10": 1.19, "HSE06-D3(BJ)": 1.92}, "dipole_e_Å": -0.18, "other_bonds_since_the_reactants": "Ga119–H125 formed"}, {"state": "the path's end", "is": "a minimum", "energy_eV": -3.03, "lengths_Å": {"Si121–Ga119": 2.37, "H122–N4": 1.02, "Si121–H122": 4.58}, "stiff_vibrations_per_cm": [2197, 2208, 2212, 3475], "bonded_neighbours_Å": {"N4": "H122 1.02, Ga13 1.92, Ga16 1.92, Ga18 1.95", "Ga119": "N10 2.04, N8 2.09, N5 2.09, Si121 2.37", "Si121": "H125 1.49, H123 1.49, H124 1.49, Ga119 2.37", "H122": "N4 1.02"}, "bader_charges_e": {"N4": -1.48, "Ga119": 1.14, "Si121": 2.04, "H122": 0.37, "sum over the atoms from the gas": 0.35}, "gap_eV": {"r²SCAN+rVV10": 1.1, "HSE06-D3(BJ)": 1.82}, "dipole_e_Å": -0.35}]}, "structures": {"about": "Positions in Å of the reacting groups and the atoms that hold them, with the vacuum along +z. The slab is periodic in its plane, so two bonded atoms may be printed a cell apart. The minima and saddles are r²SCAN+rVV10's.", "the path's start": "N4 4.58 1.60 16.65; N5 1.90 3.29 16.73; N8 4.46 4.76 16.73; N10 1.90 6.24 16.73; Ga13 3.73 0.11 15.95; Ga16 6.30 1.59 15.95; Ga18 3.72 3.08 15.95; Ga119 2.74 4.77 17.68; Si121 4.08 3.55 20.05; H122 4.26 2.51 19.01; H123 3.50 3.05 21.32; H124 5.27 4.39 20.28; H125 3.00 4.53 19.54", "the saddle": "N4 4.57 1.62 16.65; N5 1.90 3.28 16.71; N8 4.46 4.76 16.71; N10 1.91 6.22 16.76; Ga13 3.72 0.10 15.96; Ga16 6.31 1.59 15.96; Ga18 3.70 3.12 15.90; Ga119 2.77 4.73 17.73; Si121 3.90 2.84 19.57; H122 4.29 2.11 18.12; H123 2.92 2.21 20.51; H124 4.97 3.44 20.41; H125 3.06 4.21 19.40", "the path's end": "N4 4.58 1.60 16.56; N5 1.91 3.28 16.75; N8 4.45 4.76 16.75; N10 1.90 6.23 16.74; Ga13 3.69 0.03 15.91; Ga16 6.38 1.59 15.91; Ga18 3.66 3.20 15.94; Ga119 2.73 4.80 17.93; Si121 2.70 4.77 20.31; H122 4.58 1.60 17.58; H123 1.89 3.62 20.80; H124 4.07 4.61 20.86; H125 2.12 6.02 20.84"}, "notes_on_the_results": {"doubts": ["Another proposed path, which might be lower, came to nothing in DFT. It reacted in another way first."]}, "run_times": ["relaxations with the learned potential PET-MAD and D3(BJ) (120 atoms): 26 s on 8 vCPUs (Intel Xeon).", "search for the step's paths with the learned potential PET-MAD and D3(BJ) (125 atoms): 852 s on 16 vCPUs (Intel Xeon).", "r²SCAN+rVV10 relaxation in our DFT code, with the learned potential PET-MAD choosing the steps, 5 runs (120 to 125 atoms): 55 to 120 s each on 16 vCPUs (AMD EPYC).", "r²SCAN+rVV10 single point in our DFT code, with a search for lower electronic states, 8 runs (120 to 125 atoms): 104 to 580 s each on 16 vCPUs (AMD EPYC, AMD EPYC 9755, Intel Xeon, Intel Xeon 6975P-C).", "r²SCAN+rVV10 relaxation of a molecule in our DFT code, with the learned potential PET-MAD choosing the steps (5 atoms): 19 s on 8 vCPUs (AMD EPYC).", "r²SCAN+rVV10 single point of a molecule in our DFT code, with a search for lower electronic states (5 atoms): 20 s on 8 vCPUs (AMD EPYC).", "r²SCAN+rVV10 search for saddles and their ends in our DFT code, with the learned potential PET-MAD choosing the steps (125 atoms): 2,619 s on 16 vCPUs (AMD EPYC).", "search for the lowest product with the learned potential PET-MAD and D3(BJ) (125 atoms): 390 s on 16 vCPUs (AMD EPYC).", "rev-vdW-DF2 single point in our DFT code, with a search for lower electronic states, 2 runs (120 to 125 atoms): 91 to 224 s each on 16 vCPUs (AMD EPYC, AMD EPYC 9755).", "RPBE single point in our DFT code, with a search for lower electronic states, 2 runs (120 to 125 atoms): 56 to 226 s each on 16 vCPUs (AMD EPYC, AMD EPYC 9755).", "HSE06-D3(BJ) single point in our DFT code, with a search for lower electronic states (125 atoms): 29 s on one H100.", "rev-vdW-DF2 single point of a molecule in our DFT code, with a search for lower electronic states (5 atoms): 10 s on 8 vCPUs (AMD EPYC).", "RPBE single point of a molecule in our DFT code, with a search for lower electronic states (5 atoms): 6 s on 8 vCPUs (AMD EPYC).", "HSE06-D3(BJ) single point of a molecule in our DFT code, with a search for lower electronic states (5 atoms): 15 s on 8 vCPUs (AMD EPYC).", "HSE06-D3(BJ) single point in our DFT code, with a search for lower electronic states (120 atoms): 28 s on one H200.", "rev-vdW-DF2 single points on 3 structures in our DFT code, with a search for lower electronic states (125 atoms): 462 s on 16 vCPUs (AMD EPYC).", "RPBE single points on 3 structures in our DFT code, with a search for lower electronic states (125 atoms): 679 s on 16 vCPUs (AMD EPYC).", "HSE06-D3(BJ) single points on 3 structures in our DFT code, with a search for lower electronic states (125 atoms): 1,902 s on 16 vCPUs (AMD EPYC).", "r²SCAN+rVV10 force constants by finite differences in our DFT code, 4 runs (120 to 125 atoms): 1,198 to 1,573 s each on 16 vCPUs (AMD EPYC, AMD EPYC 9755, Intel Xeon).", "r²SCAN+rVV10 force constants by finite differences in our DFT code (5 atoms): 48 s on 8 vCPUs (AMD EPYC)."]}